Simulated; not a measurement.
{"formula": "CsAu(NH3)", "space_group": "C2/c", "property": "relaxed structure and formation energy", "method": {"name": "r²SCAN", "program": "our DFT code", "known_error": "On compounds other than oxides and halides in our tests, it missed measured formation enthalpies by 0.06 eV per atom and volumes by 1.6% on average. Its competing phases and elements may have used any of our builds. Put on one zero, their energies agreed within 0.13 meV per atom in nine of ten, but about one magnetic run in fifty ended in another state."}, "notes": ["The values with spin–orbit coupling rest on a further run, with no atom moved. All the others leave it out. In our tests on six compounds, our DFT code and VASP differed by 0.01 eV per atom on average in the coupling's effect on the formation energy.", "The hull is built from a list of measured and predicted phases of these elements, in the same method. Most of those were relaxed by a learned potential and then loosely by DFT, which in a few left the potential's cell as it was.", "In our tests the cohesive energies of 22 transition metals missed by 0.4 eV per atom on average, and a compound carries its elements' errors in proportion.", "The formation energy leaves out zero-point energy, which matters with so much hydrogen, and in our tests those of compounds rich in N–H bonds lay 0.06 to 0.19 eV per atom below their measured enthalpies.", "A label such as H1 counts that element's sites, in the structure's order.", "A crystal with this formula and space group has been made, but this one began from another, predicted structure, and needn't have the same arrangement of atoms.", "The formation energy is relative to bcc Cs, fcc Au, N₂ molecules and H₂ molecules.", "Our list of phases has no other structure of this formula, so none was compared."], "structure": {"cell": {"a": 7.624, "b": 7.011, "c": 16.614, "beta": 103.01}, "sites": [["Cs", "8f", 0.0731, 0.1244, 0.3949], ["Au", "8f", 0.099, 0.3746, 0.951], ["N", "8f", 0.2233, 0.2686, 0.751], ["H", "8f", 0.1204, 0.2953, 0.7007], ["H", "8f", 0.173, 0.2939, 0.8023], ["H", "8f", 0.2475, 0.1257, 0.7506]], "relaxed_in": "r²SCAN", "before_relaxation": {"source": "a calculated one from the Alexandria database", "space_group": "C2/c", "cell": {"a": 7.841, "b": 7.1, "c": 16.943, "beta": 103.14}, "sites": [["Cs", "8f", 0.0738, 0.1249, 0.3952], ["Au", "8f", 0.0984, 0.3745, 0.9502], ["N", "8f", 0.2217, 0.2879, 0.7512], ["H", "8f", 0.1209, 0.3153, 0.7014], ["H", "8f", 0.1722, 0.3131, 0.8019], ["H", "8f", 0.2422, 0.145, 0.7506]]}}, "values": {"formation_energy_eV_per_atom": -0.35, "energy_above_hull_meV_per_atom": 12, "cohesive_energy_eV_per_atom": 3.0, "band_gap_eV": 1.09, "gap_is_direct": false, "least_direct_gap_eV": 1.14, "density_g_per_cm3": 5.33, "volume_Å3_per_atom": 18.03, "magnetic_order": "none", "formation_energy_with_spin_orbit_eV_per_atom": -0.336, "band_gap_with_spin_orbit_eV": 1.06, "least_direct_gap_with_spin_orbit_eV": 1.13, "dimensions_of_bonding": 3, "is_polar": false, "nearest_neighbours_Å": {"N–H": 1.02, "Au–Au": 3.02, "Cs–N": 3.24}, "neighbours": {"Cs": "4 N (2 at 3.24 to 3.25 and 2 at 3.98 to 4.01 Å) and 4 Au at 3.59 to 3.63 Å [2 more Au at 3.91 to 3.93 Å]", "Au": "2 Au at 3.02 and 3.05 Å (117° apart) and 4 Cs at 3.59 to 3.63 Å", "N": "3 H (1 at 1.02 and 2 at 1.03 Å) and 4 Cs (2 at 3.24 to 3.25 and 2 at 3.98 to 4.01 Å, the nearest two 93° apart)", "H1": "1 N at 1.03 Å", "H2": "1 N at 1.03 Å", "H3": "1 N at 1.02 Å, facing 1 N at 2.51 Å (N–H···N 175°)"}, "lowest_mixture_of_other_formulas": [{"formula": "Cs(NH3)NH2", "space_group": "Pnma", "share_of_atoms": 0.593, "formation_energy_eV_per_atom": -0.39, "structure_is_from": "the Materials Project"}, {"formula": "Cs3Au7", "space_group": "Cmmm", "share_of_atoms": 0.185, "formation_energy_eV_per_atom": -0.313, "structure_is_by_analogy": true}, {"formula": "CsAuH2", "space_group": "I4/mcm", "share_of_atoms": 0.148, "formation_energy_eV_per_atom": -0.33, "structure_is_from": "our own calculations"}, {"formula": "NH3", "space_group": "P2_13", "share_of_atoms": 0.074, "formation_energy_eV_per_atom": -0.34, "structure_is_from": "the Materials Project"}], "energy_above_that_mixture_meV_per_atom": 12}, "notes_on_the_results": {"notes": ["DFT reaches this structure both by itself and after a learned potential has taken the relaxation's first steps. No distortion of lower symmetry was looked for, except any that an order of spins or orbitals brings, so the crystal may be unstable against one.", "No moments survive from a start with parallel spins.", "The band gap is indirect, from the zone-boundary point k = (0.5, 0.5, 0) to a point near k = (0.33, 0.33, 0.33). At their nearest, the two edges' k-points lie 0.23 Å⁻¹ apart. The least direct gap lies at the zone-boundary point k = (0.5, 0.5, −0.5). Here k is in the reciprocal axes of the conventional cell.", "At its size, the gap in r²SCAN is typically 20 to 40% too narrow, by our tests, and can be under half the real one."]}, "run_times": {"relaxation_and_ground_state": ["The learned potential PET-MAD, first guess at the structure, which DFT may not use (24 atoms): 14 s on 4 vCPUs (AMD EPYC).", "Our DFT code, r²SCAN single point, 2 runs (24 atoms): 14 s (15 k-points) and 28 s (24 k-points, spin-polarised) on 4 vCPUs (Intel Xeon).", "Our DFT code, r²SCAN single point, 2 runs (24 atoms): 10 s (24 k-points, spin-polarised) and 11 s (98 k-points) on 16 vCPUs (Intel Xeon).", "Our DFT code, r²SCAN relaxation, 2 runs (24 atoms, 6 steps): 10 s (15 k-points) and 11 s (24 k-points) on 16 vCPUs (Intel Xeon).", "Our DFT code, r²SCAN single point with band energies, 2 runs (24 atoms, 24 k-points): 9 s (bands at 49 k-points) and 25 s (bands at 74 k-points) on 16 vCPUs (Intel Xeon).", "Our DFT code, r²SCAN+SOC single point with band energies (24 atoms, 15 k-points, bands at 12 k-points): 13 s on 16 vCPUs (Intel Xeon).", "Together these used 27 vCPU-minutes."]}}